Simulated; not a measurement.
{"formula": "Cs3TlBr4", "space_group": "P2/c", "property": "band gap", "method": {"name": "HSE06, without phonons or spin–orbit coupling, but for the values that name the coupling", "program": "dft", "known_error": "In our tests on ten halides of Tl or Pb, HSE06 without spin–orbit coupling missed the measured gap by 0.3 eV on average, either way."}, "notes": ["The change that spin–orbit coupling makes to the gap is from HSE06 made self-consistent with it.", "In our tests on five halides of Tl or Pb, HSE06's gap with the coupling was 0.4 to 1.0 eV narrower than the measured one.", "Coordinates of k are in the reciprocal axes of the conventional cell."], "structure": {"cell": {"a": 8.652, "b": 10.013, "c": 8.643, "beta": 109.63}, "sites": [["Cs", "2e", 0, 0.123, 0.25], ["Cs", "2e", 0, 0.6295, 0.25], ["Cs", "2f", 0.5, 0.3729, 0.25], ["Tl", "2f", 0.5, 0.8788, 0.25], ["Br", "4g", 0.2562, 0.3662, 0.5092], ["Br", "4g", 0.27, 0.114, 0.9995]], "relaxed_in": "r²SCAN+rVV10", "starting_structure": "a calculated one from the Alexandria database"}, "values": {"band_gap_eV": 4.75, "gap_type": "direct", "valence_top_at": "zone-boundary point k = (0.5, 0, 0)", "conduction_bottom_at": "zone-boundary point k = (0.5, 0, 0)", "least_direct_gap_eV": 4.75, "band_gap_with_spin_orbit_eV": 4.44, "least_direct_gap_with_spin_orbit_eV": 4.44}, "ground_state": {"method": "r²SCAN+rVV10", "program": "dft", "energy_above_hull_meV_per_atom": 50, "band_gap_eV": 4.2, "band_gap_with_spin_orbit_eV": 3.88, "magnetic_order": "none"}, "run_times": {"this_property": ["HSE06 single point with band energies (16 atoms, 8 k-points, bands at 5 k-points): 29 s on 32 vCPUs (Intel Xeon).", "HSE06 single point with band energies (16 atoms, 6 k-points, bands at 1 k-point): 23 s on 16 vCPUs (Intel Xeon).", "HSE06+SOC single point with band energies (16 atoms, 6 k-points, bands at 1 k-point): 92 s on 32 vCPUs (Intel Xeon).", "Together these used 71 vCPU-minutes."]}}